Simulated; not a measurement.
{"formula": "Rb2MgH4", "space_group": "Pnma", "property": "lattice thermal conductivity", "of": {"temperature_K": 300}, "method": {"name": "the phonons' Boltzmann equation with three-phonon, four-phonon and isotope scattering, and wave-like tunnelling between branches, on forces from r²SCAN", "program": "The DFT code, phono3py 4.13 and FourPhonon 1.3, with our own scripts for the force constants", "known_error": "In our tests near 300 K, some in PBEsol, crystals that were too anharmonic for this method or had imaginary modes came out at 0.3 to 4 times the measured value."}, "notes": ["The crystal is taken as perfectly ordered, and any mixing of its elements on one kind of site, as in a solid solution, would usually lower the conductivity, and greatly if their masses differ widely.", "An element's sites are numbered in the order in which the structure lists them.", "Wavevectors q are in the reciprocal axes of the conventional cell.", "The remaining notes are on the crystal's structure and ground state.", "The gap in r²SCAN is typically 20 to 30% too narrow, by our tests."], "caution": "Some of these results are doubtful; see the notes after them.", "structure": {"cell": {"a": 8.136, "b": 6.319, "c": 11.138}, "sites": [["Rb", "4c", 0.009, 0.25, 0.1979], ["Rb", "4c", 0.3462, 0.25, 0.9151], ["Mg", "4c", 0.2762, 0.25, 0.5794], ["H", "4c", 0.188, 0.25, 0.4259], ["H", "4c", 0.5013, 0.25, 0.5801], ["H", "8d", 0.1935, 0.0126, 0.6534]], "relaxed_in": "r²SCAN", "starting_structure": "a calculated one from the Materials Project"}, "values": {"conductivity_W_per_m_K": null}, "ground_state": {"method": "r²SCAN", "program": "dft", "energy_above_hull_meV_per_atom": 27, "magnetic_order": "none"}, "notes_on_the_results": {"notes": ["The conductivity isn't settled, since at 300 K the calculated widths of its phonons are on average 32.9% of their frequencies, counting none as over 100%, and we trust this perturbation theory only up to 8%. Without four-phonon scattering, whose calculated rates are unsure once they are so high, the mean width would be 15.0%. The fitted force constants give no imaginary phonon.", "The solution itself came to 0.55 W/(m K), as a mean over directions. That and the figures below may be far off, and count as no values. In our tests, crystals that were too anharmonic mostly came out at 0.4 to 0.9 times their measured conductivities, but CuI at 4 times. The force constants were fitted to the forces in 50 randomly displaced supercells, with Born charges found by perturbation theory with r²SCAN.", "By direction, the solution came to 0.61 W/(m K) along a, 0.56 along b and 0.48 along c.", "The heat capacity is 1.37 MJ/(m³ K). In displacements as large as classical thermal motion's, the cubic forces are 25% of the harmonic ones. The strongest bonds set that figure, which says little of a loosely held atom. Over all the modes, most of which carry little heat, the phonons' widths are on average 32.9% of their frequencies, and would be 15.0% without four-phonon scattering. Four-phonon collisions make 46% of the scattering of those that carry the heat.", "Half of the heat is carried by phonons below 34 cm⁻¹, and nine tenths below 265, in a spectrum that reaches 1384 and whose widest gap runs from 774 to 1217. Half is carried by free paths of over 1.7 nm, in modes that hold 1.1% of the heat capacity. Half is carried by phonons that are faster than 1.8 km/s, and half by those that live longer than 1.2 ps. These medians follow whichever modes still carry the heat, so more scattering can raise them.", "By frequency, in steps of 100 cm⁻¹ from zero, the shares of the heat are 83, 5, 2, 1, 0, 2 and 3%, with 4% above 700. By branch, counted from the lowest at each wavevector, the first 6 carry 10, 18, 9, 20, 3 and 1%, and the other 78 together 39%.", "These are the 8 modes with the largest shares of the heat on this mesh of 175 wavevectors, each with its number of equivalent wavevectors, its frequency, speed and lifetime, and their joint share: branch 4 at q = (1/5, 0, 0), ×2, 30 cm⁻¹, 3.5 km/s, 6.5 ps, 10.3%; branch 4 at q = (1/5, 0, 1/5), ×4, 35 cm⁻¹, 2.9 km/s, 4.7 ps, 7.8%; branch 2 at q = (0, 0, 1/5), ×2, 12 cm⁻¹, 1.9 km/s, 11 ps, 3.5%; branch 2 at q = (1/5, 0, 0), ×2, 16 cm⁻¹, 1.9 km/s, 7.3 ps, 3.4%; branch 2 at q = (0, 1/7, 1/5), ×4, 19 cm⁻¹, 1.8 km/s, 3.8 ps, 2.4%; branch 3 at q = (0, 1/7, 0), ×2, 24 cm⁻¹, 2.8 km/s, 2.2 ps, 2.1%; branch 2 at q = (0, 1/7, 0), ×2, 15 cm⁻¹, 1.9 km/s, 4.1 ps, 1.7%; branch 1 at q = (0, 1/7, 1/5), ×4, 18 cm⁻¹, 1.8 km/s, 2.6 ps, 1.6%. The modes nearest Γ also stand for the longer waves that the mesh misses, so their shares, and those of the lowest frequencies, depend on the mesh. The four-phonon rates are sampled at random, so the lifetime and share of a mode that is scattered mostly that way can be far off.", "It would be 35% higher without four-phonon scattering, the same with one isotope of each element, and the same by relaxation times, which treat every collision as resisting the flow. Tunnelling between modes gives 75% of it, or 0.41 W/(m K), which is left out of the shares of the heat above. Our own correction for the longest sound waves, which phono3py's mesh samples poorly, gives 4% of the conductivity. In grains of 100 nm, whose walls scatter every phonon, it is 0.54 W/(m K), or 98% as much. That includes 0.41 W/(m K) of tunnelling, which was calculated again with the walls' scattering added to the modes' widths. Of the heat in those grains, tunnelling aside, half is carried below 35 cm⁻¹ and nine tenths below 300, and the lowest three branches carry 37%. With tunnelling, the conductivity within such a grain is 0.60 W/(m K) along a, 0.56 along b and 0.47 along c. Tunnelling isn't calculated again for the mean values without four-phonon scattering and with one isotope of each element, but is held at 0.41 W/(m K).", "By the fitted force constants, the lowest optical mode at Γ is 25 cm⁻¹, moving the atoms mostly along b, with 82% of its kinetic energy on Rb (48% on Rb1 and 33% on Rb2); and the lowest mode of the waves that double the cell, at q = (0, 0, 1/2), is 17 cm⁻¹, moving the atoms mostly along b, with 82% of its kinetic energy on Rb (44% on Rb2 and 38% on Rb1) and 14% on Mg. Under 40 cm⁻¹ the fit can be off by tens of cm⁻¹, and can hide a weak instability. A mode can be low because its atoms are heavy, so these shares needn't show which atom is held most loosely.", "At 300 K its phonons are strongly damped. Heat then also shifts their frequencies, which is left out, and can change the value by a third or more. The widths and the four-phonon share may be too high, and the conductivity too low, since the crystal has stiff bonds, with phonons up to 1384 cm⁻¹, and where such bonds swing, as in a molecular ion, this method can overstate four-phonon scattering. Hydrogen's zero-point motion is large, and its effect on the force constants is left out. In our test, r²SCAN gave LiH 1.5 times its measured conductivity, and NaH 3 times a pressed pellet's.", "In its harmonic spectrum, by frozen waves, a mode at Γ or on the zone's boundary is too soft, beside the calculation's noise, to be sure of its frequency or that it's real.", "The remaining notes are on the crystal's structure and ground state.", "The crystal lies 27 meV per atom above another structure of this formula, one built by analogy in space group I4/mmm."]}, "run_times": {"this_property": ["Drawing of randomly displaced supercells: 2 s on 4 vCPUs (AMD EPYC).", "r²SCAN single point, 54 runs: from 11 s (112 atoms, 3 k-points) to 34 s (140 atoms, 6 k-points) on 16 vCPUs (AMD EPYC), summing to 16 min.", "r²SCAN DFPT permittivity and Born charges with their ground state (28 atoms, 16 k-points, further k-points of its own for the field's response): 15 s on 16 vCPUs (AMD EPYC).", "phono3py and FourPhonon, phonon Boltzmann transport with three-phonon scattering and randomly sampled four-phonon processes, after a fit of force constants to given forces (28 atoms, 175 three-phonon q-points): 5.9 min on 16 vCPUs (AMD EPYC).", "Together these used 5.9 vCPU-hours."]}}